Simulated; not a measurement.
{"formula": "SrV2O6", "space_group": "C2/m", "property": "point defect", "of": {"defect": "W on V's site"}, "method": {"name": "HSE06 supercell at one k-point, with the atoms held where r²SCAN left them after a search in PBEsol, and corrected for its size", "program": "VASP 6.6.1, with our DFT code for the band gap and the permittivities, and pydefect 0.10.1 for the correction"}, "notes": ["Charges from +1 to −1 were calculated, in a supercell of 72 atoms whose images lie 9.8 Å apart. There, at one mean-value k-point, away from Γ, VASP relaxed ten defect structures with PBEsol, and then, with r²SCAN, the best at each charge that the defect held. A relaxation stops, often at its first step in the second functional, once it is predicted to gain under 4 meV more in the first or 8 meV in the second, and that gain is counted. One that runs out of steps may have up to 50 meV left. The size correction (after Kumagai and Oba) uses a static permittivity of 9 to 32 by axis.", "Only the nearest neighbours are listed, so longer bonds may be left out.", "In such a compound of V, HSE06's gap may be too wide as well as too narrow, and the levels' depths err with it.", "The remaining notes are on the crystal's structure and ground state.", "In our tests on thirteen oxides of pentavalent V, the gap in r²SCAN was from 13% narrower than the measured one to 30% wider, and more often wider."], "caution": "Some of these results are doubtful; see the notes after them.", "structure": {"cell": {"a": 9.298, "b": 3.635, "c": 7.397, "beta": 109.35}, "sites": [["Sr", "2a", 0, 0, 0], ["V", "4i", 0.1858, 0, 0.6307], ["O", "4i", 0.0244, 0, 0.6794], ["O", "4i", 0.3019, 0, 0.4355], ["O", "4i", 0.3184, 0, 0.8488]], "relaxed_in": "r²SCAN", "starting_structure": "a calculated one from the Alexandria database"}, "values": {"host_band_gap_eV": 4.0, "stable_charges": [1, 0], "further_charges_may_be_stable": true, "transition_levels": [{"charges": "+1/0", "above_valence_band_eV": 2.79, "below_conduction_band_eV": 1.21}]}, "ground_state": {"method": "r²SCAN", "program": "our DFT code", "energy_above_hull_meV_per_atom": 33, "magnetic_order": "none"}, "notes_on_the_results": {"notes": ["The perfect crystal gains by a distortion that a defect or a carrier set off in another calculation, so it is probably unstable at 0 K, and these numbers are for the undistorted form.", "VASP then ran HSE06 on three of the defect's structures and on the perfect cell, with the atoms held. Those are the states that were stable in r²SCAN or might become so, with any other spin that lay lowest in PBEsol but that neither of the two could hold, and the hybrid hasn't tested any other charge. The valence-band top is the perfect cell's highest level, moved by r²SCAN's step from its k-point to the true top, and the gap of 4.0 eV is HSE06's by our DFT code.", "As the Fermi level rises through the gap, the defect's charge goes from +1 to 0. (+1/0) lies 2.79 eV above the valence-band top and 1.21 eV below the conduction-band bottom. No negative state was found to be stable in the gap (but no starting structure put a second electron into the first one's distortion).", "Counting from the valence-band top, the study from r²SCAN's energies, in the same gap, has (+1/0) at 3.14 eV. That study's energy at a charge of 0 isn't plain r²SCAN's, whose self-interaction tends to spread a carrier. The trapped electron's energy is taken from its orbital, as calculated in the same structure without that carrier.", "At a charge of +1, it has 5 O at 1.77 to 2.11 Å, where V had 5 O at 1.66 to 2.07 Å. At a charge of 0, with one unpaired electron and 78% of the atoms' spin on one V, it has 6 O at 1.76 to 2.14 Å, where V had 5 O at 1.66 to 2.07 Å.", "At a charge of 0, HSE06 leaves a force of 1.4 eV/Å, net of any in the perfect cell, on an atom, so that state might gain up to some tenths of an eV by relaxing. With self-interaction taken out, the study in r²SCAN traps an electron 0.85 eV from the conduction-band bottom, at a charge of 0. Methods can differ by half an eV or more on such a carrier, even on one structure.", "Where W has a partly filled d or f shell, its levels are less sure, since its structures and spins come from semilocal functionals, and a hybrid too can misplace such a shell. At a charge of −1 the extra electrons spread widely from each of the search's usual starting structures that settled in PBEsol, whose conduction band lies too low. A DX centre isn't ruled out.", "The remaining notes are on the crystal's structure and ground state.", "The crystal lies 33 meV per atom above another structure of this formula, a measured one (COD 1540209) in space group Pnma."], "on_the_method": {"known_error": "Twenty donors' levels were 0.13 eV from measured ones on average, but the eight deeper than 0.1 eV were 0.3 off and the worst 1.2."}}, "run_times": {"this_property": ["Our DFT code, r²SCAN single point (9 atoms, 100 k-points): 10 s on 4 vCPUs (Intel Xeon).", "Our DFT code, HSE06 single point with band energies (9 atoms, 100 k-points, bands at 2 k-points): 44 s on 16 vCPUs (AMD EPYC).", "Our DFT code, r²SCAN single point with band energies (9 atoms, 192 k-points, bands at 4 k-points): 12 s on 4 vCPUs (Intel Xeon).", "Our DFT code, r²SCAN DFPT Γ-point phonons, permittivity and Born charges with their ground state (9 atoms, 120 k-points, further k-points of its own for the field's response): 17 s on 16 vCPUs (AMD EPYC).", "pydefect, finite-size charge corrections, 18 runs: 2 to 3 s each on 4 vCPUs, summing to 41 s.", "Its runs, timed or not, include those on the perfect crystal, and the semilocal search for the defect's structures."]}}